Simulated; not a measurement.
{"formula": "TlInSn2Cl8", "space_group": "P-1", "property": "electric field gradients and quadrupole couplings", "method": {"name": "r²SCAN+rVV10", "program": "dft", "known_error": "In our tests on 74 crystals, 83 quadrupole couplings of various elements lay typically 10% from the measured ones, and within 25% four times in five, though small ones can be far off."}, "notes": ["The gradients are for atoms at rest. Vzz is the tensor's principal value of largest size. A coupling is the size of eQVzz/h, for the isotope's tabulated quadrupole moment Q (Stone, IAEA, INDC(NDS)-0833, 2021). A site's number counts its element's sites in the structure's order.", "Spin–orbit coupling is left out, which can move the gradients at and beside Tl, In and Sn. In our tests it moved some heavy elements' by next to nothing, and Bi's in Bi₂Se₃ by over half.", "We haven't compared a gradient at Tl with measurement, so the known error doesn't cover it.", "The remaining notes are on the crystal's structure and ground state.", "Without spin–orbit coupling, the gap in r²SCAN+rVV10 of a halide of Tl or Pb is typically about 10% too narrow."], "caution": "Some of these results are doubtful; see the notes after them.", "structure": {"cell": {"a": 6.003, "b": 6.942, "c": 8.149, "alpha": 87.63, "beta": 74.15, "gamma": 93.22}, "sites": [["Tl", "1a", 0, 0, 0], ["In", "1b", 0, 0, 0.5], ["Sn", "2i", 0.4599, 0.4223, 0.2639], ["Cl", "2i", 0.2162, 0.2202, 0.6434], ["Cl", "2i", 0.1487, 0.7116, 0.6211], ["Cl", "2i", 0.2461, 0.5935, 0.0309], ["Cl", "2i", 0.3573, 0.0526, 0.2286]], "relaxed_in": "r²SCAN+rVV10", "starting_structure": "a calculated one from the Alexandria database"}, "values": {"sites": {"Tl": {"Vzz_1e21_V_per_m2": -10.3, "asymmetry": 0.24}, "In": {"Vzz_1e21_V_per_m2": 8.66, "asymmetry": 0.39, "isotope": "115In", "quadrupole_coupling_size_MHz": 162, "highest_NQR_line_MHz": 26.6}, "Sn": {"Vzz_1e21_V_per_m2": -13.2, "asymmetry": 0.53}, "Cl1": {"Vzz_1e21_V_per_m2": 13.8, "asymmetry": 0.61, "Vzz_axis": "towards a neighbouring In", "isotope": "35Cl", "quadrupole_coupling_size_MHz": 27.2, "highest_NQR_line_MHz": 14.4}, "Cl2": {"Vzz_1e21_V_per_m2": 13.4, "asymmetry": 0.15, "Vzz_axis": "towards a neighbouring In", "isotope": "35Cl", "quadrupole_coupling_size_MHz": 26.4, "highest_NQR_line_MHz": 13.3}, "Cl3": {"Vzz_1e21_V_per_m2": 8.91, "asymmetry": 0.86, "Vzz_axis": "at 20° to its shortest bond (to Sn)", "isotope": "35Cl", "quadrupole_coupling_size_MHz": 17.6, "highest_NQR_line_MHz": 9.83}, "Cl4": {"Vzz_1e21_V_per_m2": -8.84, "asymmetry": 0.62, "Vzz_axis": "at 90° to its shortest bond (to In)", "isotope": "35Cl", "quadrupole_coupling_size_MHz": 17.5, "highest_NQR_line_MHz": 9.27}}}, "ground_state": {"method": "r²SCAN+rVV10", "program": "dft", "energy_above_hull_meV_per_atom": 36, "magnetic_order": "none"}, "notes_on_the_results": {"notes": ["By Löwdin's projections, Cl1's p orbital along the axis of Vzz holds 1.67 electrons, and the two across it 1.89 each on average; Cl2's p orbital along the axis of Vzz holds 1.66 electrons, and the two across it 1.90 each on average; Cl3's p orbital along the axis of Vzz holds 1.68 electrons, and the two across it 1.86 each on average. These counts move charge from anions to cations, so they compare only between sites with like neighbours, and to about 0.03 electron. In our tests such counts followed large changes of a gradient, but not always those of about 10%.", "Where the asymmetry is near 1, Vzz's sign and axis say little."]}, "run_times": {"this_property": ["r²SCAN+rVV10 single point with electric field gradients (12 atoms, 120 k-points): 6 s on 16 vCPUs (AMD EPYC).", "r²SCAN+rVV10 single point (12 atoms, 120 k-points): 23 s on 16 vCPUs (Intel Xeon).", "Together these used 7.7 vCPU-minutes."]}}